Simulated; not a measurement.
{"formula": "Mg3PtAg", "space_group": "Cmcm", "property": "plasma frequency and Fermi velocity", "method": {"name": "r²SCAN", "program": "The DFT code and BoltzTraP2 26.3.1", "known_error": "In our tests on 28 metals, its plasma frequencies missed the measured ones by 13% in the median and were mostly too high, most of all in the magnets Fe and FeSn, at 1.7 and 2.6 times the measured."}, "notes": ["BoltzTraP2 interpolated the bands from 1331 irreducible k-points. The sums over the Fermi surface are at 300 K, without spin–orbit coupling. The plasma frequency is Drude's, unscreened. All electrons are taken to have one mean free path λ, which isn't calculated. Correlations that make electrons heavier are left out."], "structure": {"cell": {"a": 4.657, "b": 16.226, "c": 4.648}, "sites": [["Mg", "4c", 0, 0.061, 0.25], ["Mg", "4c", 0, 0.2491, 0.25], ["Mg", "4c", 0, 0.4356, 0.25], ["Pt", "4c", 0, 0.8494, 0.25], ["Ag", "4c", 0, 0.6555, 0.25]], "relaxed_in": "r²SCAN", "starting_structure": "a calculated one from the Alexandria database"}, "values": {"plasma_frequency_eV": 6.58, "rms_fermi_velocity_1e5_m_per_s": 9.69, "resistivity_times_mean_free_path_1e-16_ohm_m2": 11.5, "lowest_plasma_frequency_eV": 5.76, "highest_plasma_frequency_eV": 7.0, "resistivity_times_mean_free_path_along_best_axis_1e-16_ohm_m2": 10.2, "resistivity_times_mean_free_path_along_worst_axis_1e-16_ohm_m2": 14.8}, "ground_state": {"method": "r²SCAN", "program": "dft", "energy_above_hull_meV_per_atom": 47, "magnetic_order": "none"}, "notes_on_the_results": {"notes": ["The plasma frequency is 7.00 eV along c, 6.91 along a and 5.76 along b, with a root mean square of 6.58. On their own k-mesh, these sums have 0.31 states per eV and atom at the Fermi level.", "The resistivity times λ is 10.2 × 10⁻¹⁶ Ω m² along c, 10.5 along a and 14.8 along b, with a harmonic mean of 11.5."]}, "run_times": {"this_property": ["r²SCAN single point with band energies, 7 runs (10 atoms, 280 k-points): from 9 s (bands at 84 k-points) to 28 s (bands at 1,331 k-points) on 16 vCPUs (AMD EPYC), summing to 1.8 min.", "BoltzTraP2, band interpolation and Boltzmann transport, 4 runs (10 atoms, 6 bands): from 16 s (84 irreducible k-points) to 30 s (1,331 irreducible k-points) on 4 vCPUs (AMD EPYC), summing to 82 s.", "Together these used 35 vCPU-minutes."]}}